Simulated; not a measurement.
{"formula": "Fr2NaMoCl6", "space_group": "Fm-3m", "property": "magnetic ordering temperature, exchange couplings and magnons", "method": {"name": "r²SCAN+U+rVV10 (U = 2.7 eV on Mo) fit to collinear orders' energies, with a classical Monte Carlo", "program": "The DFT code and UppASD 6.0.2", "known_error": "On oxides and fluorides with a U it was mostly too low, and came within a quarter of the measured ordering temperature for 7 of 9 in our first test but only 1 of 11 in a second, where it gave 0.1 to 2 times the measured one, and it was far too high for a ferromagnetic iodide."}, "notes": ["The couplings are from the energies of collinear orders, with the relaxed crystal held. 8 runs were made, in cells of up to 40 atoms. The k-meshes have 9 to 27 points.", "The Curie–Weiss temperature is much rougher than an ordering temperature, and can have the wrong sign where couplings compete.", "A coupling's neighbours are the number of such pairs that an atom of its first site has, on average.", "With the same couplings, quantum spins S would have mean-field and Curie–Weiss temperatures (S + 1)/S times as large as these classical ones.", "With a U the couplings and magnons may still be too strong. Classical spins order too low, which can hide that in the temperature.", "The values leave out spin–orbit coupling.", "The remaining notes are on the crystal's structure and ground state.", "Nearly all the compounds of Fr from which the hull is built are copies of like elements' compounds, so a missing competing phase is likelier than usual.", "r²SCAN+U+rVV10 can choose the wrong magnetic order, or give one to a crystal that really has none."], "caution": "Some of these results are doubtful; see the notes after them.", "structure": {"cell": {"a": 10.448}, "sites": [["Fr", "8c", 0.25, 0.25, 0.25], ["Na", "4a", 0, 0, 0], ["Mo", "4b", 0.5, 0.5, 0.5], ["Cl", "24e", 0.2629, 0, 0]], "relaxed_in": "r²SCAN+U+rVV10 (U = 2.7 eV on Mo)", "starting_structure": "a guess, made by putting other elements into another crystal's structure, with its cell estimated from like compounds, by learned potentials and a fit to DFT's volumes"}, "values": {"neel_temperature_K": null, "mean_field_temperature_K": 3.5, "curie_weiss_temperature_K": -11, "model_keeps_the_order": true, "magnon_bandwidth_meV": 1.2, "fastest_magnon_speed_km_per_s": 0.97, "mean_spins_with_what_they_induce_μB": {"Mo": 3.0}, "chief_couplings": [{"pair": "Mo–Mo", "distance_Å": 7.39, "neighbours": 12, "spins": "67% opposed", "J_meV": -0.23}]}, "ground_state": {"method": "r²SCAN+U+rVV10", "program": "dft", "energy_above_hull_meV_per_atom": 0, "magnetic_order": "antiferromagnetic"}, "notes_on_the_results": {"notes": ["They are fitted to E = −Σ J e·e over pairs of unit vectors, so a positive J favours parallel spins. There is 1 coupling, out to 7.4 Å, which takes in those of longer bonds. The fit misses the energies by 0.00 meV per spin, where those energies span 1.8 meV per spin.", "All of one atom's couplings add up to: Mo +0.91 meV. In such a sum each counts as positive where it favours this order. In the model, parallel spins lie 1.8 meV per spin above this order, with the structure held.", "In the model this order is stable against every small turn, so no spiral, canting or other order lies lower.", "In a classical Monte Carlo (UppASD) it orders at 1.2 K, against 3.5 K in mean field. In two directions or three the order has next to no stiffness against a slow twist, since its couplings are weak there, or cancel. The Monte Carlo's figure then rests on what little holds the order together, and on the shape of the sample that was simulated, so it isn't given as a value. Whether and where the real crystal orders would also depend on quantum fluctuations and on the anisotropy, which is left out.", "The magnons are from linear spin-wave theory without anisotropy. The long waves' speed in the slowest direction couldn't be settled.", "The remaining notes are on the crystal's structure and ground state.", "The spins lie 7.4 Å or more apart and hardly couple, so they would be paramagnetic at all but the lowest temperatures.", "The gap in r²SCAN+U+rVV10 may be too narrow, but a U on Mo or W can also open a gap in a crystal that is really a metal."]}, "run_times": {"this_property": ["r²SCAN+U+rVV10 single point, 4 runs (20 atoms, spin-polarised): from 76 s (3×3×3 k-mesh) to 1.9 min (25 k-points) on 4 vCPUs (Intel Xeon), summing to 6.5 min.", "r²SCAN+U+rVV10 single point, 4 runs (40 atoms, spin-polarised): from 89 s (18 k-points) to 1.8 min (9 k-points) on 16 vCPUs (Intel Xeon), summing to 6.5 min.", "UppASD, classical Heisenberg Monte Carlo temperature scan with the model's ground state and spin waves (2 spins and 12 couplings per cell, supercells of some thousands of spins): 25 s on 16 vCPUs (AMD EPYC).", "Together these used 2.3 vCPU-hours."]}}